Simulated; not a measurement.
{"formula": "BaYCuCoO5", "space_group": "P4/nmm", "property": "electric field gradients and quadrupole couplings", "method": {"name": "r²SCAN+U (U = 3 eV on Cu and 2.3 eV on Co)", "program": "dft", "known_error": "In our tests on 74 crystals, none a known magnet or with a U, 83 quadrupole couplings lay typically 10% from the measured ones, but small ones can be far off, and in four salts with nearly degenerate d orbitals Fe's Mössbauer splittings were mostly 1.6 to 3 times too large."}, "notes": ["The gradients are for atoms at rest. Vzz is the tensor's principal value of largest size. A coupling is the size of eQVzz/h, for the isotope's tabulated quadrupole moment Q (Stone, IAEA, INDC(NDS)-0833, 2021). A site's number counts its element's sites in the structure's order.", "The gradients are those of the magnetic state, whose order, uneven filling of the orbitals or slight distortion can give a site a gradient or an asymmetry that the structure's symmetry forbids. Where it makes a site's atoms differ, the largest is given. An NQR line leaves out the hyperfine field of that order, which would split it.", "The remaining notes are on the crystal's structure and ground state.", "In our tests on ten oxides and oxychlorides of divalent Cu, the gap in r²SCAN with a U missed measured ones by 0.4 eV on average, and was from 1.0 too narrow to 0.4 too wide.", "r²SCAN+U can choose the wrong magnetic order, or give one to a crystal that really has none.", "Where Cu is beyond divalent, the gap and the moments can be false: r²SCAN with a U gave both to LaCuO₃, whose films are paramagnetic metals (Wang et al., arXiv:2504.07369, 2025)."], "caution": "The crystal's structure or ground state is in some doubt; see the notes after the results.", "structure": {"origin_choice": 2, "cell": {"a": 5.487, "c": 7.543}, "sites": [["Ba", "2a", 0.75, 0.25, 0], ["Y", "2b", 0.75, 0.25, 0.5], ["Cu", "2c", 0.25, 0.25, 0.286], ["Co", "2c", 0.25, 0.25, 0.7497], ["O", "2c", 0.25, 0.25, 0.9868], ["O", "8j", 0.0022, 0.0022, 0.6865]], "relaxed_in": "r²SCAN+U (U = 3 eV on Cu and 2.3 eV on Co)", "starting_structure": "a calculated one from the Alexandria database"}, "values": {"sites": {"Ba": {"Vzz_1e21_V_per_m2": 6.6, "asymmetry": 0.0, "isotope": "137Ba", "quadrupole_coupling_size_MHz": 37.7, "highest_NQR_line_MHz": 18.8}, "Y": {"Vzz_1e21_V_per_m2": -1.49, "asymmetry": 0.0}, "Cu": {"Vzz_1e21_V_per_m2": -10.1, "asymmetry": 0.0, "Vzz_axis": "along c", "isotope": "63Cu", "quadrupole_coupling_size_MHz": 53.6, "highest_NQR_line_MHz": 26.8}, "Co": {"Vzz_1e21_V_per_m2": 19.6, "asymmetry": 0.0, "isotope": "59Co", "quadrupole_coupling_size_MHz": 199, "highest_NQR_line_MHz": 42.6}, "O1": {"Vzz_1e21_V_per_m2": 5.54, "asymmetry": 0.0, "isotope": "17O", "quadrupole_coupling_size_MHz": 3.43, "highest_NQR_line_MHz": 1.03}, "O2": {"Vzz_1e21_V_per_m2": 8.29, "asymmetry": 0.55, "isotope": "17O", "quadrupole_coupling_size_MHz": 5.13, "highest_NQR_line_MHz": 1.46}}}, "ground_state": {"method": "r²SCAN+U", "program": "dft", "energy_above_hull_meV_per_atom": 5, "magnetic_order": "antiferromagnetic"}, "notes_on_the_results": {"notes": ["By Löwdin's projections, Cu's d orbitals hold 9.32 electrons, and dxy + dx²−y² − (dxz + dyz)/2 − dz² is −0.53, with z along the axis of Vzz. These counts move charge from anions to cations, so they compare only between sites with like neighbours, and to about 0.03 electron. A positive imbalance makes Vzz more positive, but uneven p orbitals, which aren't counted, often outweigh it.", "The remaining notes are on the crystal's structure and ground state.", "The electrons with a U may settle in several states, and this is the lowest that a search found in this cell."]}, "run_times": {"this_property": ["r²SCAN+U single point with electric field gradients (36 atoms, 100 k-points, spin-polarised): 31 s on 16 vCPUs (AMD EPYC).", "r²SCAN+U single point (36 atoms, 100 k-points, spin-polarised): 44 s on 16 vCPUs (AMD EPYC).", "Together these used 20 vCPU-minutes."]}}